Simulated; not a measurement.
{"formula": "C4H6F4Li2N2O11S4", "space_group": "P-1", "property": "core-level shift in X-ray photoemission", "of": {"line": "O 1s", "reference": "IrO₂, in space group 136"}, "method": {"name": "r²SCAN without spin–orbit coupling, with a core electron taken out of one atom in a supercell of 132 atoms, and the valence electrons relaxed (ΔSCF). Our own script subtracts the reference crystal's result", "program": "VASP 6.6.1, with our DFT code and pydefect 0.10.1 for a charged supercell's images", "known_error": "In our tests on 16 lines of oxides with a gap, 11 shifts were 0.4 to 1.5 eV above the measured ones, by 1.1 on average, and the others, which were Ti's and those of the narrow-gap Bi₂O₂Se, were up to 0.8 below them."}, "notes": ["The hole leaves the supercell charged. The screening part includes a correction of +0.79 eV for its periodic images, with the electrons' permittivity of 2.1 to 2.4 that our DFT code gives in r²SCAN.", "Counted from the valence band's top, as the known error's measurements of such crystals are too, a shift tells as much of that top as of the atom's charge. Counted from the Fermi level, as most spectra are, the line would lie higher by up to that top's real distance from the conduction band. The top is r²SCAN's, whose error differs between kinds of state, so a small shift between two crystals with unlike tops may be the functional's.", "The sites of O are numbered as the structure lists them, and a value without a site is the mean over its atoms.", "A positive shift is a higher binding energy than the reference's. The initial-state part is from the level's depth in the ground state, and the screening part is positive where the hole is screened less well than in the reference. Satellites, vibrations and surfaces are left out.", "The level's depth is from the crystal's own cell, and the screening part from two runs of the supercell with the same settings, with the hole and without. There the hole's atom is a species of its own, and the others may have softer PAW files.", "The reference was calculated at its measured structure.", "The remaining notes are on the crystal's structure and ground state.", "The gap in r²SCAN+rVV10 is typically 20 to 30% too narrow, by our tests."], "caution": "The crystal's structure or ground state is in some doubt; see the notes after the results.", "structure": {"cell": {"a": 7.267, "b": 9.204, "c": 12.681, "alpha": 77.43, "beta": 77.21, "gamma": 73.43}, "sites": [["Li", "2i", 0.0227, 0.5022, 0.3267], ["Li", "2i", 0.3714, 0.4198, 0.8151], ["C", "2i", 0.0577, 0.8658, 0.6526], ["C", "2i", 0.1735, 0.7224, 0.7085], ["C", "2i", 0.3379, 0.729, 0.7642], ["C", "2i", 0.4852, 0.1226, 0.1934], ["N", "2i", 0.14, 0.7555, 0.0115], ["N", "2i", 0.5022, 0.3201, 0.484], ["H", "2i", 0.0175, 0.0599, 0.2865], ["H", "2i", 0.0461, 0.1583, 0.3868], ["H", "2i", 0.154, 0.9279, 0.5934], ["H", "2i", 0.3463, 0.1868, 0.2328], ["H", "2i", 0.488, 0.8284, 0.893], ["H", "2i", 0.4917, 0.0012, 0.2049], ["S", "2i", 0.0739, 0.2484, 0.9906], ["S", "2i", 0.2254, 0.7234, 0.1192], ["S", "2i", 0.291, 0.2979, 0.5021], ["S", "2i", 0.3822, 0.7103, 0.4184], ["O", "2i", 0.0964, 0.2311, 0.1016], ["O", "2i", 0.1641, 0.6092, 0.2051], ["O", "2i", 0.1505, 0.5943, 0.7162], ["O", "2i", 0.1637, 0.3404, 0.5997], ["O", "2i", 0.1457, 0.365, 0.911], ["O", "2i", 0.2076, 0.6607, 0.4588], ["O", "2i", 0.2213, 0.3484, 0.3999], ["O", "2i", 0.3608, 0.8679, 0.754], ["O", "2i", 0.4292, 0.7163, 0.0908], ["O", "2i", 0.4332, 0.6126, 0.8117], ["O", "2i", 0.5031, 0.3257, 0.6841], ["F", "2i", 0.1328, 0.8783, 0.1678], ["F", "2i", 0.201, 0.0932, 0.9505], ["F", "2i", 0.3251, 0.1175, 0.5207], ["F", "2i", 0.3135, 0.8926, 0.3957]], "relaxed_in": "r²SCAN+rVV10", "starting_structure": "a measured one from the Crystallography Open Database"}, "values": {"binding_energy_from_the_valence_band_top_eV": 530.48, "binding_energy_shift_eV": 0.48, "initial_state_part_eV": -2.81, "screening_part_eV": 3.29, "binding_energy_from_the_valence_band_top_by_site_eV": {"O1": 530.13, "O2": 530.38, "O3": 530.38, "O4": 530.62, "O5": 530.29, "O6": 530.36, "O7": 530.7, "O8": 531.55, "O9": 530.37, "O10": 529.98, "O11": 530.53}, "binding_energy_shift_by_site_eV": {"O1": 0.13, "O2": 0.38, "O3": 0.38, "O4": 0.62, "O5": 0.29, "O6": 0.36, "O7": 0.7, "O8": 1.55, "O9": 0.37, "O10": -0.02, "O11": 0.53}, "initial_state_part_by_site_eV": {"O1": -3.2, "O2": -2.98, "O3": -2.66, "O4": -2.71, "O5": -3.06, "O6": -2.95, "O7": -2.65, "O8": -1.65, "O9": -3.02, "O10": -3.24, "O11": -2.77}, "screening_part_by_site_eV": {"O1": 3.33, "O2": 3.36, "O3": 3.04, "O4": 3.33, "O5": 3.35, "O6": 3.31, "O7": 3.35, "O8": 3.2, "O9": 3.39, "O10": 3.22, "O11": 3.3}, "counted_from": "the valence band's top", "reference_counted_from": "the Fermi level"}, "ground_state": {"method": "r²SCAN+rVV10", "program": "our DFT code", "energy_above_hull_meV_per_atom": 274, "magnetic_order": "none"}, "notes_on_the_results": {"notes": ["The remaining notes are on the crystal's structure and ground state.", "The crystal's relaxation moved far from the starting structure.", "Its volume ends 7% smaller than in the measured structure from which it began. The calculation leaves out thermal and zero-point expansion."]}, "run_times": {"this_property": ["Our DFT code, r²SCAN DFPT permittivity and Born charges with their ground state (66 atoms, 18 k-points, further k-points of its own for the field's response): 1.7 min on 16 vCPUs (Intel Xeon).", "pydefect, image-charge correction: 1 s on 4 vCPUs (AMD EPYC).", "Its runs, timed or not, include those on its reference."]}}